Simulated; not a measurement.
{"material": "amorphous Nb₆₈La₃₂ oxide", "nominal_atomic_percent": {"La": 10.06, "Nb": 21.38, "O": 68.55}, "how_its_cells_were_made": "The learned potential PET-MAD-S 1.6 cooled 6 melts of about 102 atoms (starting temperature 3300 to 4100 K) at 74 to 89 K/ps, with its pressure corrected to DFT's, to 45% of their starting temperature, and then to 300 K in a few ps. VASP, in r²SCAN+rVV10 without spin, then relaxed each glass's atoms and volume at 0 K. Springs kept the hot anions from pairing. So fast a quench leaves more disorder than a real glass has, and the composition may really crystallise or unmix.", "cell": "Number 2 of 6. One cell's values scatter about the glass's.", "atoms_in_the_cell": {"La": 10, "Nb": 22, "O": 70}, "structure": {"method": "A learned potential's quench, last relaxed in r²SCAN+rVV10 by our DFT code.", "cubic_cell_side_angstrom": 11.357, "positions_angstrom": {"La": [[5.57, 10.36, 8.81], [4.59, 6.58, 5.21], [1.75, 5.43, 2.74], [0.47, 2.69, 6.16], [2.88, 7.49, 10.74], [7.09, 2.95, 9.63], [11.24, 10.2, 0.24], [8.74, 4.77, 6.6], [0.17, 9.83, 4.83], [5.09, 0.64, 1.36]], "Nb": [[9.95, 4.11, 2.61], [6.4, 6.54, 9.75], [0.83, 6.22, 6.25], [1.13, 1.28, 2.84], [2.7, 9.3, 7.48], [9.42, 10.97, 7.86], [11.13, 1.71, 9.39], [8.87, 1.52, 0.82], [6.03, 8.87, 0.92], [6.26, 1.58, 6.62], [3.9, 2.56, 3.96], [4.44, 10.27, 5.0], [3.28, 4.81, 8.48], [2.89, 1.23, 9.35], [5.22, 4.61, 1.55], [7.63, 6.31, 3.61], [7.71, 9.46, 3.55], [9.39, 6.66, 0.62], [11.15, 8.25, 8.22], [2.52, 8.87, 2.43], [9.19, 1.07, 4.54], [0.11, 4.84, 9.4]], "O": [[9.28, 10.52, 3.59], [7.91, 7.13, 10.91], [7.07, 1.72, 0.42], [4.11, 5.03, 6.88], [6.49, 10.02, 10.95], [5.32, 7.33, 0.05], [1.34, 0.77, 10.34], [5.34, 11.14, 6.46], [10.4, 5.79, 10.63], [3.51, 4.75, 1.08], [10.48, 11.17, 9.56], [10.87, 5.66, 2.03], [11.35, 1.13, 1.43], [2.26, 2.08, 4.7], [3.51, 9.1, 9.18], [6.92, 6.04, 5.35], [0.39, 3.31, 10.43], [11.16, 7.78, 6.03], [9.45, 9.04, 8.23], [1.05, 8.2, 3.3], [6.76, 10.43, 2.24], [7.34, 5.22, 8.79], [4.18, 0.65, 10.56], [10.42, 3.72, 8.25], [7.44, 0.88, 5.17], [9.12, 11.12, 0.75], [1.48, 4.73, 7.52], [5.32, 2.89, 2.38], [2.17, 6.31, 4.97], [9.54, 2.61, 5.48], [4.47, 5.98, 9.4], [4.41, 9.6, 1.38], [2.95, 7.16, 1.78], [8.94, 1.94, 2.84], [5.59, 1.54, 8.39], [0.71, 9.81, 7.41], [8.75, 4.76, 4.09], [3.93, 8.76, 3.86], [10.37, 1.31, 7.65], [10.8, 6.34, 8.03], [0.45, 8.36, 9.91], [3.17, 11.29, 8.08], [5.78, 5.89, 2.94], [0.26, 3.32, 3.12], [8.34, 5.6, 1.86], [2.62, 10.33, 5.68], [4.5, 0.37, 3.83], [8.67, 7.79, 4.15], [6.15, 4.57, 11.3], [11.07, 4.95, 5.52], [1.95, 9.3, 0.68], [7.69, 0.13, 8.06], [6.36, 9.39, 4.8], [3.6, 3.12, 9.18], [7.2, 7.98, 2.26], [9.64, 10.88, 6.01], [9.54, 3.49, 0.97], [7.46, 2.92, 7.2], [1.88, 7.52, 7.62], [11.27, 0.9, 4.41], [1.64, 10.8, 2.95], [3.67, 4.38, 3.87], [1.35, 2.06, 8.23], [4.25, 8.66, 6.58], [9.31, 2.01, 10.29], [2.87, 1.9, 2.26], [5.06, 2.51, 5.5], [10.06, 8.24, 1.07], [1.87, 5.57, 9.8], [6.36, 7.97, 8.7]]}}, "density": {"method": "The volume that VASP's r²SCAN+rVV10 gave after the learned potential's quench.", "known_error": "It was 4% from the measured density (root mean square) in 45 oxide glasses and dense films.", "g_per_cm3": 5.16}, "thermal_conductivity": {"method": "Calculated by the harmonic theory of Allen and Feldman, in r²SCAN+rVV10 without spin, by our plane-wave PAW DFT code. That relaxed the cell's atoms again at its volume, to 0.003 eV/Å, and found its force constants by perturbation theory, at 500 eV and Γ. They were interpolated to 4×4×4 wavevectors, with the long-ranged forces of the Born charges. A mode's diffusivity sums its couplings to the others by the heat flux, and we gave that sum's delta function a Gaussian's standard deviation of 1 meV, which is four spacings of the lower half of the modes. The modes have Bose–Einstein statistics, and the structure is frozen at every temperature. Anharmonicity, the long free paths of sound waves, any electrons' heat and a film's interfaces are left out.", "known_error": "It usually reads low, and it failed its check on films. For about 55 bulk oxide glasses at room temperature, it gave a median 0.8 of the measured value, and 0.65 to 1.1 for eight in ten. About a quarter of those were measured as diffusivities, which we multiplied by our own heat capacities. For 19 oxide and nitride films the median was 0.8 too, but that range was 0.5 to 1.6, and it predicted the changes between one laboratory's films no better than assuming none. In–Zn and In–Ga–Zn oxides read 0.45 to 0.75, and no oxide of Hf or Zr could be checked. Other temperatures are nearly unchecked, and the cold values can be much lower still, as Si₃N₄'s was at 100 K.", "at_300_k_w_per_m_k": 0.685, "along_x_y_and_z_at_300_k_w_per_m_k": [0.702, 0.714, 0.639], "by_temperature_w_per_m_k": {"100 K": 0.362, "150 K": 0.486, "200 K": 0.574, "250 K": 0.638, "300 K": 0.685, "400 K": 0.745, "500 K": 0.779, "600 K": 0.8}}, "dielectric_response": {"method": "Perturbation theory in r²SCAN+rVV10 by our DFT code, on a shifted 2×2×2 mesh, with the ions' part from the harmonic modes at Γ. One soft mode can dominate that part in a cell.", "known_error": "These weren't themselves checked against measurements. In 356 oxide cells both constants were a median 2% above those of a method in VASP, whose static constant erred by about 25% against measured oxides. That one was 1.6 to 1.8 times too high for five of nine films with much La or Zr, and only 0.4 to 0.6 of the four highest measured constants, those of Nb₂O₅, SrTa₂O₆, LaLuO₃ and a bismuth borate.", "electronic_dielectric_constant": 4.42, "static_dielectric_constant": 21.7, "mean_born_charges_e": {"La": 4.58, "Nb": 5.72, "O": -2.45}}, "run_times": ["r²SCAN+rVV10 relaxation, perturbation theory with a field and Allen–Feldman sums in our DFT code (102 atoms): 604 s on 16 vCPUs (AMD EPYC)."]}